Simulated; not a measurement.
{"formula": "Bi2InS4Cl", "space_group": "C2/m", "property": "band gap under pressure", "method": {"name": "r²SCAN+rVV10, from cells of slightly less and more volume with the shape and atoms relaxed, at 0 K", "program": "dft", "known_error": "In our tests of r²SCAN on nine mostly stiff crystals without moments, the gap's dE/d ln V was on average 1.0 eV from the measured one and its dE/dP 7 meV per GPa, though a soft crystal's error per GPa can be many times that."}, "notes": ["Its molecules, chains or layers are only weakly bound to one another, so the modulus, and any slope per GPa, is rough.", "The slopes leave out spin–orbit coupling, which can change them.", "The remaining notes are on the crystal's structure and ground state.", "Without spin–orbit coupling, the gap in r²SCAN+rVV10 of a compound of Pb, Bi or Po can be far wider than the real one, as it is in PbTe and Bi₂Te₃.", "With spin–orbit coupling a gap in r²SCAN+rVV10 is usually too narrow, so it needn't be nearer the real one than the gap without."], "caution": "Some of these results are doubtful; see the notes after them.", "structure": {"cell": {"a": 12.382, "b": 3.908, "c": 8.47, "beta": 115.01}, "sites": [["Bi", "4i", 0.2035, 0, 0.7234], ["In", "2a", 0, 0, 0], ["S", "4i", 0.1623, 0, 0.3179], ["S", "4i", 0.3749, 0, 0.0549], ["Cl", "2d", 0, 0.5, 0.5]], "relaxed_in": "r²SCAN+rVV10", "starting_structure": "a calculated one from the Materials Project"}, "values": {"gap_slope_with_pressure_meV_per_GPa": null, "gap_slope_with_log_volume_eV": null, "least_direct_gap_slope_with_log_volume_eV": 1.14, "hydrostatic_bulk_modulus_GPa": 43.0}, "ground_state": {"method": "r²SCAN+rVV10", "program": "dft", "energy_above_hull_meV_per_atom": 0, "band_gap_eV": 1.93, "band_gap_with_spin_orbit_eV": 1.72, "magnetic_order": "none"}, "notes_on_the_results": {"notes": ["With 2% less and more volume (steps of 0.02 in ln V), and the shape and atoms relaxed, the pressure changes by +0.98 and −0.74 GPa, which is a bulk modulus of 43.0 GPa. Each 1% of volume changes a by 0.36%, b by 0.16% and c by 0.73%, and the angles too.", "The r²SCAN+rVV10 gap changes by −28 meV when squeezed and by +43 meV when stretched. Those make no single slope, as the top of the valence bands moves to another k-point when stretched. The squeezed side alone gives a dE/d ln V of 1.42 eV and the stretched side 2.17, and neither counts as a result.", "The least direct gap changes by −19 meV when squeezed and by +26 meV when stretched, so its dE/d ln V is 1.14 eV and its dE/dP is −26.6 meV per GPa."]}, "run_times": {"this_property": ["r²SCAN+rVV10 relaxation in a fixed cell, 9 runs (8 atoms, 240 k-points): from 9 s (1 step) to 18 s (5 steps) on 16 vCPUs (AMD EPYC), summing to 2.1 min.", "r²SCAN+rVV10 single point with band energies, 3 runs (8 atoms, 54 k-points): from 11 s to 12 s (both of those: bands at 66 k-points) on 4 vCPUs (AMD EPYC), summing to 34 s.", "Together these used 36 vCPU-minutes."]}}